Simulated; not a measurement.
{"formula": "SrAg2Sn2", "space_group": "I4/mmm", "property": "pair of antisites", "of": {"defect": "Ag and Sn on each other's sites", "charge": 0}, "method": {"name": "r²SCAN supercell, relaxed in a fixed cell", "program": "dft", "known_error": "It wasn't checked against measurement; in our tests larger cells changed it by up to 0.52 eV, and may change it by more where the two atoms aren't neighbours or leave their sites."}, "notes": ["Two nearby atoms of unlike elements, from among Ag, Sn and Sr, were exchanged in a supercell of 50 atoms that repeats every 10.5 Å, and all atoms were relaxed in the fixed cell.", "The values leave out spin–orbit coupling."], "values": {"energy_to_exchange_two_nearby_atoms_eV": 0.59}, "structure": {"cell": {"a": 4.697, "c": 11.631}, "sites": [["Sr", "2a", 0, 0, 0], ["Ag", "4d", 0, 0.5, 0.25], ["Sn", "4e", 0, 0, 0.3787]], "relaxed_in": "r²SCAN", "starting_structure": "a measured one from the Crystallography Open Database"}, "ground_state": {"method": "r²SCAN", "program": "dft", "energy_above_hull_meV_per_atom": 0, "magnetic_order": "none"}, "notes_on_the_results": {"notes": ["The cheapest pair that stays exchanged is Ag–Sn (2.78 Å), whose exchange takes 0.59 eV.", "The mean distance to the atoms that were nearest to each site goes from 2.78 to 2.87 Å with Sn on Ag's site (3 Sn and 1 Ag, which end at 2.73 to 2.94 Å) and from 2.79 to 2.77 Å with Ag on Sn's site (2 Sn and 3 Ag, which end at 2.66 to 2.85 Å).", "One Ag lies 6.7 Å away, about as far as the supercell reaches, yet its bond to one Ag, which is 4.9 Å from the defect, goes from 3.32 to 3.43 Å. So the distortion may be that of the defect and its copies together, and a lone one's may differ. A learned potential (PET-OMat) gave DFT its first guesses, and found no other low minimum by pushing the atoms around this pair, leaving aside any in which it goes back. Also relaxed: Ag–Sr (6.00 Å), 2.22 eV higher; Sn–Sr (4.40 Å), 2.42 eV higher; Sn–Sr (3.61 Å), 2.52 eV higher. Part of that comparison is only on the relaxation's coarser k-points. Ag–Sr (3.74 Å) doesn't count, since on relaxing one of the two atoms goes back to its own site."]}, "run_times": {"this_property": ["The learned potential PET-OMat, relaxations of a supercell with an antisite pair, 2 runs (50 atoms): 50 s (2 defect positions) and 74 s (3 defect positions) on 16 vCPUs (AMD EPYC).", "r²SCAN relaxation in a fixed cell, 8 runs (50 atoms, 12 k-points): from 30 s (4 steps) to 2.8 min (19 steps) on 16 vCPUs (AMD EPYC), summing to 12 min.", "r²SCAN single point, 17 runs: from 31 s (5 atoms, 1,200 k-points) to 5.5 min (50 atoms, 120 k-points) on 16 vCPUs (AMD EPYC), summing to 35 min.", "r²SCAN single point (5 atoms, 120 k-points): 17 s on 4 vCPUs (AMD EPYC).", "Together these used 13 vCPU-hours.", "Its runs, timed or not, include those on the perfect crystal."]}}